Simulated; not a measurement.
{"formula": "CaMg8Pd4", "space_group": "I4/mmm", "property": "electric field gradients and quadrupole couplings", "method": {"name": "r²SCAN", "program": "our DFT code", "known_error": "In our tests on 74 crystals, 83 quadrupole couplings of various elements lay typically 10% from the measured ones, and within 25% four times in five, though small ones can be far off."}, "notes": ["The gradients are for atoms at rest. Vzz is the tensor's principal value of largest size. A coupling is the size of eQVzz/h, for the isotope's tabulated quadrupole moment Q (Stone, IAEA, INDC(NDS)-0833, 2021). A site's number counts its element's sites in the structure's order.", "The gradient at Pd is what is left of large parts that cancel. In our repeats of gradients over 0.3 × 10²¹ V/m² that passed our other checks, our DFT code's and VASP's sizes differed by over a quarter at 3 of 36 sites of Pd and 12 of 55 of Pt."], "caution": "Some of these results are doubtful; see the notes after them.", "structure": {"cell": {"a": 9.388, "c": 5.662}, "sites": [["Ca", "2a", 0, 0, 0], ["Mg", "8i", 0.3349, 0, 0], ["Mg", "8j", 0.2767, 0.5, 0], ["Pd", "8f", 0.25, 0.25, 0.25]], "relaxed_in": "r²SCAN", "starting_structure": "a calculated one from the Alexandria database"}, "values": {"sites": {"Ca": {"Vzz_1e21_V_per_m2": 0.82, "asymmetry": 0.0, "isotope": "43Ca", "quadrupole_coupling_size_MHz": 0.814, "highest_NQR_line_MHz": 0.174}, "Mg1": {"Vzz_1e21_V_per_m2": -1.69, "asymmetry": 0.9, "Vzz_axis": "at right angles to c", "isotope": "25Mg", "quadrupole_coupling_size_MHz": 8.12, "highest_NQR_line_MHz": 2.19}, "Mg2": {"Vzz_1e21_V_per_m2": -1.93, "asymmetry": 0.67, "Vzz_axis": "at right angles to c", "isotope": "25Mg", "quadrupole_coupling_size_MHz": 9.27, "highest_NQR_line_MHz": 2.59}, "Pd": {"Vzz_1e21_V_per_m2": -10.1, "asymmetry": 0.09, "isotope": "105Pd", "quadrupole_coupling_size_MHz": 161, "highest_NQR_line_MHz": 48.3}}}, "ground_state": {"method": "r²SCAN", "program": "our DFT code", "energy_above_hull_meV_per_atom": 29, "magnetic_order": "none"}, "notes_on_the_results": {"notes": ["At Ca and Pd, a coarser mesh of k-points may change the gradient by up to a quarter, or by 0.04 × 10²¹ V/m² where it is small.", "Where the asymmetry is near 1, Vzz's sign and axis say little."]}, "run_times": {"this_property": ["Our DFT code, r²SCAN single point with electric field gradients (13 atoms, 768 k-points): 10 s on 16 vCPUs (Intel Xeon).", "Our DFT code, r²SCAN single point with electric field gradients (13 atoms, 360 k-points): 12 s on 4 vCPUs (AMD EPYC).", "Together these used 3.5 vCPU-minutes."]}}